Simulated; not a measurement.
{"formula": "Sr2Cu2Si", "space_group": "C2/c", "property": "plasma frequency and Fermi velocity", "method": {"name": "r²SCAN", "program": "The DFT code and BoltzTraP2 26.3.1", "known_error": "In our tests on 28 metals, its plasma frequencies missed the measured ones by 13% in the median and were mostly too high, most of all in the magnets Fe and FeSn, at 1.7 and 2.6 times the measured."}, "notes": ["BoltzTraP2 interpolated the bands from 1944 irreducible k-points. The sums over the Fermi surface are at 300 K, without spin–orbit coupling. The plasma frequency is Drude's, unscreened. All electrons are taken to have one mean free path λ, which isn't calculated. Correlations that make electrons heavier are left out."], "values": {"plasma_frequency_eV": 1.88, "rms_fermi_velocity_1e5_m_per_s": 3.79, "resistivity_times_mean_free_path_1e-16_ohm_m2": 57.6, "lowest_plasma_frequency_eV": 1.38, "highest_plasma_frequency_eV": 2.47, "resistivity_times_mean_free_path_along_best_axis_1e-16_ohm_m2": 36.4, "resistivity_times_mean_free_path_along_worst_axis_1e-16_ohm_m2": 95.1}, "structure": {"cell": {"a": 9.945, "b": 5.857, "c": 7.996, "beta": 102.18}, "sites": [["Sr", "8f", 0.1562, 0.1127, 0.1581], ["Cu", "8f", 0.1101, 0.3915, 0.5007], ["Si", "4e", 0, 0.623, 0.25]], "relaxed_in": "r²SCAN", "starting_structure": "a calculated one from the Alexandria database"}, "ground_state": {"method": "r²SCAN", "program": "dft", "energy_above_hull_meV_per_atom": 73, "magnetic_order": "none"}, "notes_on_the_results": {"notes": ["The plasma frequency is 2.47 eV at 8° from [10−1], 1.61 at 21° from [101] and 1.38 along b, with a root mean square of 1.88. On their own k-mesh, these sums have 0.21 states per eV and atom at the Fermi level.", "The resistivity times λ is 36.4 × 10⁻¹⁶ Ω m² at 8° from [10−1], 70.6 at 20° from [101] and 95.1 along b, with a harmonic mean of 57.6."]}, "run_times": {"this_property": ["r²SCAN single point with band energies, 8 runs (10 atoms, 196 k-points): from 13 s (bands at 277 k-points) to 34 s (bands at 972 k-points) on 16 vCPUs (AMD EPYC), summing to 2.7 min.", "BoltzTraP2, band interpolation and Boltzmann transport, 4 runs (10 atoms, 5 bands): from 3 s (93 irreducible k-points) to 21 s (1,944 irreducible k-points) on 4 vCPUs (AMD EPYC), summing to 33 s.", "Together these used 46 vCPU-minutes."]}}